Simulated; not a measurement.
{"formula": "TiTa2O6", "space_group": "P4_2/mnm", "property": "Raman spectrum", "method": {"name": "harmonic modes at Γ, from force constants by displacements in r²SCAN+U", "program": "The DFT code, with our own scripts for the modes and their symmetries", "known_error": "In our tests on 11 magnets with a gap, ten of them with a U, half of 62 measured Raman lines were met within 1.2%, and nine in ten within 3.8%."}, "notes": ["Only a few kinds of bond are examined in naming a mode's motion, so it may also stretch others.", "The magnetic order has less symmetry than the atoms, and the modes are averaged over its domains, so any splitting that it causes is left out.", "Scattering by magnons is left out.", "The values leave out spin–orbit coupling.", "The remaining notes are on the crystal's structure and ground state.", "r²SCAN+U can choose the wrong magnetic order, or give one to a crystal that really has none.", "A U can give moments to a compound with one d electron that really has none, as it does the metal SrVO₃, and VO₂, whose ions really pair."], "caution": "Some of these results are doubtful; see the notes after them.", "structure": {"cell": {"a": 4.814, "c": 9.144}, "sites": [["Ti", "2a", 0, 0, 0], ["Ta", "4e", 0, 0, 0.3292], ["O", "4f", 0.3139, 0.3139, 0], ["O", "8j", 0.2924, 0.2924, 0.3227]], "relaxed_in": "r²SCAN+U (U = 1.4 eV on Ti)", "starting_structure": "a calculated one from the Alexandria database"}, "values": {"lines_allowed_by_symmetry": 16, "strongest_line_cm-1": null, "strongest_line_percent_of_area": null, "strongest_line_efficiency_1e-9_per_cm_per_sr": null, "total_efficiency_1e-9_per_cm_per_sr": null, "lines": [{"frequency_cm-1": 51, "symmetry": "Eg", "kinetic_energy_and_motion": "Ta 98%"}, {"frequency_cm-1": 133, "symmetry": "B1g", "kinetic_energy_and_motion": "O 100%"}, {"frequency_cm-1": 192, "symmetry": "Eg", "kinetic_energy_and_motion": "Ta 97%"}, {"frequency_cm-1": 202, "symmetry": "B2g", "kinetic_energy_and_motion": "Ta 83%, O 17%"}, {"frequency_cm-1": 228, "symmetry": "Eg", "kinetic_energy_and_motion": "O 99%"}, {"frequency_cm-1": 229, "symmetry": "A1g", "kinetic_energy_and_motion": "Ta 97%"}, {"frequency_cm-1": 311, "symmetry": "B1g", "kinetic_energy_and_motion": "O 100%"}, {"frequency_cm-1": 390, "symmetry": "Eg", "kinetic_energy_and_motion": "O 97%"}, {"frequency_cm-1": 427, "symmetry": "A1g", "kinetic_energy_and_motion": "O 98%"}, {"frequency_cm-1": 437, "symmetry": "Eg", "kinetic_energy_and_motion": "O 99%; stretches Ta–O"}, {"frequency_cm-1": 453, "symmetry": "B2g", "kinetic_energy_and_motion": "O 88%"}, {"frequency_cm-1": 571, "symmetry": "Eg", "kinetic_energy_and_motion": "O 99%; stretches Ta–O"}, {"frequency_cm-1": 617, "symmetry": "A1g", "kinetic_energy_and_motion": "O 100%; stretches Ta–O"}, {"frequency_cm-1": 637, "symmetry": "B2g", "kinetic_energy_and_motion": "O 97%; stretches Ta–O"}, {"frequency_cm-1": 648, "symmetry": "A1g", "kinetic_energy_and_motion": "O 99%; stretches Ta–O"}, {"frequency_cm-1": 819, "symmetry": "B2g", "kinetic_energy_and_motion": "O 99%; stretches Ta–O"}], "optical_modes_by_where_symmetry_allows_them": {"Raman": "4A1g + 2B1g + 4B2g + 6Eg", "infrared": "4A2u + 8Eu", "neither Raman nor infrared": "A1u + 2A2g + 5B1u + B2u"}}, "ground_state": {"method": "r²SCAN+U", "program": "dft", "energy_above_hull_meV_per_atom": 18, "magnetic_order": "antiferromagnetic"}, "notes_on_the_results": {"notes": ["Those differ slightly, which adds to the error of any difference between the runs, and can by itself fail a check.", "The lines' areas aren't calculated. The DFT code gives a magnet's only in a GGA, and in PBEsol without a U this one has no gap, or almost none.", "A separate calculation of its harmonic spectrum, by frozen waves, found no imaginary mode at its own wavevectors."]}, "run_times": {"this_property": ["r²SCAN+U finite-difference Γ-point phonons with their ground state (36 atoms, 90 k-points, spin-polarised): 3.5 h on 16 vCPUs (AMD EPYC).", "r²SCAN+U finite-difference Γ-point phonons with their ground state (36 atoms, 360 k-points, spin-polarised): 61 min on 32 vCPUs (AMD EPYC).", "PBEsol single point (36 atoms, 24 k-points, spin-polarised): 24 s on 4 vCPUs (AMD EPYC).", "Together these used 89 vCPU-hours."]}}